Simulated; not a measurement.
{"formula": "Lu2O3", "space_group": "Ia-3", "property": "relaxed structure and ground state", "method": {"name": "PBEsol", "program": "dft", "in_general": "The crystal is relaxed with density functional theory in a plane-wave PAW code, using PBEsol, a GGA functional, with spin. DFT starts from a learned potential's guess (PET-MAD or PET-OMat) where that lies near the starting structure, and from the starting structure too where the guess goes far. A few collinear magnetic orders are tried wherever a moment survives, and the relaxation keeps the starting symmetry unless such an order lowers it. All this is at 0 K, for perfectly ordered crystals, without zero-point energy, spin–orbit coupling, a Hubbard U or long-range dispersion forces."}, "structure": {"cell": {"a": 10.315}, "sites": [["Lu", "8a", 0, 0, 0], ["Lu", "24d", 0.2833, 0, 0.25], ["O", "48e", 0.0976, 0.1417, 0.6297]], "relaxed_in": "PBEsol", "starting_structure": "a published one from the Crystallography Open Database, whose coordinates are uncertain", "before_relaxation": {"space_group": "Ia-3", "cell": {"a": 10.396}, "sites": [["Lu", "8a", 0, 0, 0], ["Lu", "24d", 0.28, 0, 0.25], ["O", "48e", 0.105, 0.135, 0.63]]}}, "values": {"volume_Å3_per_atom": 13.72, "density_g_per_cm3": 9.63, "formation_energy_eV_per_atom": -3.613, "band_gap_eV": 3.52, "least_direct_gap_eV": 3.52, "magnetic_order": "none"}, "measured": ["Measured at an unlisted temperature: a = 10.396 Å (Bommer, Zeitschrift für anorganische und allgemeine Chemie 241, 273, 1939; COD 1537844). Cells that old were often given in kX units, and so may be 0.2% too short. The relaxed volume is 2.3% smaller. Only the cell is compared, since that entry's coordinates are uncertain."], "notes_on_the_results": {"notes": ["Relaxed Lu₂O₃: space group Ia-3, 40 atoms in the primitive cell, 13.72 Å³ per atom, 9.63 g/cm³", "Neighbours: Lu1 has 6 O at 2.22 Å [LuO₆ octahedron, angles 80 to 100°]. Lu2 has 6 O (2 at 2.18, 2 at 2.20 and 2 at 2.28 Å). O has 4 Lu at 2.18 to 2.28 Å. The shortest Lu–Lu distance is 3.41 Å.", "Formation energy: −3.613 eV per atom, from hcp Lu (space group P6_3/mmc) and O₂ molecules.", "Magnetism: no moments survive from a start with parallel spins.", "Band gap (PBEsol): 3.52 eV, direct, at Γ."]}, "run_times": {"this_calculation": ["The learned potential PET-MAD, first guess at the structure, which DFT may not use (40 atoms): 10 s on 4 vCPUs (Intel Xeon).", "PBEsol single point, 2 runs (40 atoms): 20 s (5×5×5 k-mesh) and 31 s (3×3×3 k-mesh, spin-polarised) on 4 vCPUs (AMD EPYC).", "PBEsol relaxation (40 atoms, 3×3×3 k-mesh, 5 steps): 20 s on 16 vCPUs (AMD EPYC).", "PBEsol single point with band energies (40 atoms, 3×3×3 k-mesh, bands at 25 k-points): 10 s on 16 vCPUs (AMD EPYC).", "PBEsol single point with band energies (40 atoms, 3×3×3 k-mesh, bands at 2 k-points): 14 s on 4 vCPUs (AMD EPYC).", "Together these used 13 vCPU-minutes."]}}